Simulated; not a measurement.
{"series": "Core levels after a step on bare TiN(100): GaL₃ dissociates at its bond to L", "what_changes": "the ligand L", "about": "These values are gathered from the members' own records, and the series may have further members that aren't given here. A pair of members is compared in the methods that have both. The methods disagree on it if two put it in opposite orders, each by more than any stated margin, and it's otherwise too close to tell if one is within that margin. Signs are counted likewise. A percentage is null where the mean size is within the margin. Agreement between methods doesn't show that they're right.", "quantities": [{"quantity": "Ga 2p3/2 binding energy from the Fermi level, in eV", "methods_and_checks": ["Plane-wave PAW DFT in VASP 6.6.1, as the difference of total energies with and without a core hole, corrected on a surface for the hole's periodic images. Each functional takes the same structure, which r²SCAN+rVV10 in our DFT code relaxed, mostly from a learned potential's proposal. Each element's binding energies are tied to one measured line, so the functionals' agreement on their size shows little, and it's their changes between members that test them. The runs have a frozen core, and on our test molecules r²SCAN's 2p shifts of Al, Si, P and S were on average 6 to 7% larger than all-electron PySCF's, by up to 0.6 eV, and some metals' were off by as large a share or more. A small shift whose initial- and final-state parts nearly cancel can be off by a larger one. A member with unlike atoms of an element gives the sort that its note names. Unless the quantity names an element, that atom can be of another element from one member to the next, as the one that binds comes first. Outside metals each face has its own zero, its vacuum level, so a change of binding energy between faces includes that of their potentials, and spectra wouldn't show it as it stands. Members can differ in their site and coverage, and their own records have the known errors."], "members": [{"member": "Et", "note": "2p3/2 of Ga in C4H10Ga, bonded to 2 C, and to N and Ti of the surface; its sort is unchecked against measurements", "r²SCAN": 1116.27, "RPBE": 1116.22, "PBEsol": 1116.19}, {"member": "Me", "note": "2p3/2 of Ga in C2H6Ga, bonded to 2 C, and to N and Ti of the surface; its own record has a doubt; its sort is unchecked against measurements", "r²SCAN": 1116.27, "RPBE": 1116.2, "PBEsol": 1116.18}], "agreement": {"margin": 0.1, "all methods": {"on_each_member's_sign": {"agree": 2, "disagree": 0}, "on_each_pair's_order": {"agree": 0, "disagree": 0, "too_close_to_tell": 1}}, "RPBE against r²SCAN": {"on_each_member's_sign": {"agree": 2, "disagree": 0}, "on_each_pair's_order": {"agree": 0, "disagree": 0, "too_close_to_tell": 1}, "mean_difference": -0.06, "mean_absolute_difference_as_percent_of_the_mean_size": 0.0, "mean_absolute_difference_in_changes_between_members_as_percent_of_their_mean_size": null}, "PBEsol against r²SCAN": {"on_each_member's_sign": {"agree": 2, "disagree": 0}, "on_each_pair's_order": {"agree": 0, "disagree": 0, "too_close_to_tell": 1}, "mean_difference": -0.085, "mean_absolute_difference_as_percent_of_the_mean_size": 0.0, "mean_absolute_difference_in_changes_between_members_as_percent_of_their_mean_size": null}}}, {"quantity": "C 1s binding energy from the Fermi level, in eV", "methods_and_checks": ["Plane-wave PAW DFT in VASP 6.6.1, as the difference of total energies with and without a core hole, corrected on a surface for the hole's periodic images. Each functional takes the same structure, which r²SCAN+rVV10 in our DFT code relaxed, mostly from a learned potential's proposal. Each element's binding energies are tied to one measured line, so the functionals' agreement on their size shows little, and it's their changes between members that test them. The runs have a frozen core, and on our test molecules r²SCAN's 2p shifts of Al, Si, P and S were on average 6 to 7% larger than all-electron PySCF's, by up to 0.6 eV, and some metals' were off by as large a share or more. A small shift whose initial- and final-state parts nearly cancel can be off by a larger one. A member with unlike atoms of an element gives the sort that its note names. Unless the quantity names an element, that atom can be of another element from one member to the next, as the one that binds comes first. Outside metals each face has its own zero, its vacuum level, so a change of binding energy between faces includes that of their potentials, and spectra wouldn't show it as it stands. Members can differ in their site and coverage, and their own records have the known errors."], "members": [{"member": "Et", "note": "1s of C in C2H5, bonded to 2 H and C, and to Ti of the surface; its sort is unchecked against measurements", "r²SCAN": 283.29, "RPBE": 283.27, "PBEsol": 283.31}, {"member": "Me", "note": "1s of C in CH3, bonded to 3 H, and to Ti of the surface; its own record has a doubt; its sort is unchecked against measurements", "r²SCAN": 283.08, "RPBE": 283.08, "PBEsol": 283.07}], "agreement": {"margin": 0.1, "all methods": {"on_each_member's_sign": {"agree": 2, "disagree": 0}, "on_each_pair's_order": {"agree": 1, "disagree": 0}}, "RPBE against r²SCAN": {"on_each_member's_sign": {"agree": 2, "disagree": 0}, "on_each_pair's_order": {"agree": 1, "disagree": 0}, "mean_difference": -0.01, "mean_absolute_difference_as_percent_of_the_mean_size": 0.0, "mean_absolute_difference_in_changes_between_members_as_percent_of_their_mean_size": 9.5}, "PBEsol against r²SCAN": {"on_each_member's_sign": {"agree": 2, "disagree": 0}, "on_each_pair's_order": {"agree": 1, "disagree": 0}, "mean_difference": 0.005, "mean_absolute_difference_as_percent_of_the_mean_size": 0.0, "mean_absolute_difference_in_changes_between_members_as_percent_of_their_mean_size": 14.3}}}, {"quantity": "shift from the substrate's own line, of a surface atom that the species has changed, in eV", "methods_and_checks": ["Plane-wave PAW DFT in VASP 6.6.1, as the difference of total energies with and without a core hole, corrected on a surface for the hole's periodic images. Each functional takes the same structure, which r²SCAN+rVV10 in our DFT code relaxed, mostly from a learned potential's proposal. Each element's binding energies are tied to one measured line, so the functionals' agreement on their size shows little, and it's their changes between members that test them. The runs have a frozen core, and on our test molecules r²SCAN's 2p shifts of Al, Si, P and S were on average 6 to 7% larger than all-electron PySCF's, by up to 0.6 eV, and some metals' were off by as large a share or more. A small shift whose initial- and final-state parts nearly cancel can be off by a larger one. A member with unlike atoms of an element gives the sort that its note names. Unless the quantity names an element, that atom can be of another element from one member to the next, as the one that binds comes first. Outside metals each face has its own zero, its vacuum level, so a change of binding energy between faces includes that of their potentials, and spectra wouldn't show it as it stands. Members can differ in their site and coverage, and their own records have the known errors."], "members": [{"member": "Et", "note": "2p3/2 of surface Ti bonded to 5 N, and to C of the species; its sort is unchecked against measurements", "r²SCAN": 0.37, "RPBE": 0.26, "PBEsol": 0.22}, {"member": "Me", "note": "2p3/2 of surface Ti bonded to 5 N, and to C of the species; its own record has a doubt; its sort is unchecked against measurements", "r²SCAN": 0.42, "RPBE": 0.3, "PBEsol": 0.27}], "agreement": {"margin": 0.1, "all methods": {"on_each_member's_sign": {"agree": 2, "disagree": 0}, "on_each_pair's_order": {"agree": 0, "disagree": 0, "too_close_to_tell": 1}}, "RPBE against r²SCAN": {"on_each_member's_sign": {"agree": 2, "disagree": 0}, "on_each_pair's_order": {"agree": 0, "disagree": 0, "too_close_to_tell": 1}, "mean_difference": -0.115, "mean_absolute_difference_as_percent_of_the_mean_size": 29.1, "mean_absolute_difference_in_changes_between_members_as_percent_of_their_mean_size": null}, "PBEsol against r²SCAN": {"on_each_member's_sign": {"agree": 2, "disagree": 0}, "on_each_pair's_order": {"agree": 0, "disagree": 0, "too_close_to_tell": 1}, "mean_difference": -0.15, "mean_absolute_difference_as_percent_of_the_mean_size": 38.0, "mean_absolute_difference_in_changes_between_members_as_percent_of_their_mean_size": null}}}]}